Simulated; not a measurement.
{"material": "Hf0.5Zr0.5O2 with La on 12.5% of the cation sites and compensating vacancies on 3.12% of the O sites, stress-free", "series": ["Hf0.5Zr0.5O2 with 4 X on cation sites and 2 anion vacancies, in a cell of 32 formula units, stress-free: the element X changes", "Hf0.5Zr0.5O2 with 2n La on cation sites and n anion vacancies, in a cell of 32 formula units, stress-free: the number n changes", "Fluorite oxides with 4 La on cation sites and 2 anion vacancies, in a cell of 32 formula units, stress-free: the host changes"], "method": "Plane-wave PAW DFT in our DFT code, with static nuclei, in a neutral periodic cell of 32 formula units, Hf14Zr14La4O62. Structures were searched with the learned potential PET-MAD, which also proposed the steps, and relaxed on r²SCAN+rVV10's forces at the k-point (¼, ¼, ¼). Values in r²SCAN, PBEsol and LDA are each relaxed again in that functional, on its own lattice, and HSE06's are single points on the r²SCAN+rVV10 structures. Energies, gaps and charges are taken on four k-points that include Γ, after a search for lower electronic states, which also tries spin in the main method, and in the others if the gap is narrow. A gap is between the last filled and the first empty level there, a defect's included. The smooth cutoff is centred at 570 eV, or 510 eV in HSE06. The cell's edges are free and its angles held. The polar phase's long axis is a, its polar and spacer layers alternate along b, and its polar axis is c. Space groups are those of the pure oxides. The starting state was tested for a plateau by relaxing its atoms further, towards 0.001 eV/Å, and then its cell if they moved, and any fall of over 0.5 meV per formula unit was kept. The reversed states and any minimum on a route weren't tested so. The cations are in one fixed quasi-random arrangement. Coordinations are Hoppe's effective ones, with their weighted bond lengths. The dopants' and vacancies' sites aren't searched again in the reversed state, so it can differ in energy. Uniform reversal is a climbing elastic band on which the rows of anions along c are held in step, as is the ions' net shift along a and b. The atoms are otherwise free. A barrier is its top over the starting state. That top wasn't tested for a second unstable direction, so a lower way may lie beside it. The polarisation is half the charge that a reversal moves along c, by Berry phases. Those phases, and the images' and the reversed state's energies, are at (¼, ¼, ¼). The steepest slope is the field along c at which the band's own path would run downhill throughout. Nothing is relaxed in a field, so it only estimates the intrinsic coercive field. Real films switch by nuclei and moving walls, at lower fields. The free path holds no atoms, and its barrier depends on the cell's size. It was searched with PET-MAD, on which its way between the saddles rests. The other methods have only the saddle that is highest in the main one.", "known_errors": ["The checks against measurements give mean differences, for r²SCAN+rVV10 unless another method is named. Our marks were set beforehand. A value's is in brackets, and changes between compositions or stresses have to be within 50% of their size, with 80% going the right way.", "The polarisation by the tetragonal route, against spontaneous ones inferred from Y-doped HfO2 films: 12% off on 3 values (mark 20%). This met our marks.", "That polarisation, against √3 times the remanent one of (111) HfO2 films with Ce, Y or Zr: 2.1 times as large on 5 values (mark 20%); the changes are 46% off; 2 of 2 go the right way. This missed our marks. A remanent value counts only the part of a film that is polar and switches.", "The steepest slope of a uniform reversal's energy against its polarisation, on the route where it's least, against the coercive fields along c of (111) HfO2 films with Ce, Y or Zr: 7.7 times as large on 5 values (mark 50%). This missed our marks. Films switch by nuclei and moving walls.", "Barriers have no measured values. Other dopants weren't checked, nor the effects of vacancies or strain.", "VASP's r²SCAN+rVV10 differs by 4% on 22 barriers (of 74 meV per formula unit on average).", "In undoped crystals, on 24 barriers (of 106 meV per formula unit on average), the differences from the RPA are 5% for r²SCAN+rVV10, 7% for r²SCAN, 5% for PBEsol, 9% for LDA and 12% for HSE06.", "The free path is searched twice, the second time harder, and the lower sound one is kept. ", "Our DFT code warns that the Berry phases' mesh is coarse, but 2×2×4 k-points changed 15 polarisations by 0.3% at most.", "Another quasi-random arrangement of the dopants changed 48 uniform barriers by 11% on average, and 37 meV per formula unit at most."], "starting_state": {"r²SCAN+rVV10": {"a_b_c_A": [5.287, 5.112, 5.16], "volume_per_cation_site_A3": 34.87, "by_element": {"La": {"coordination": 7.1, "bond_A": 2.43, "bader_charge_e": 2.15}, "Hf": {"coordination": 6.6, "bond_A": 2.131, "bader_charge_e": 2.73}, "Zr": {"coordination": 6.2, "bond_A": 2.131, "bader_charge_e": 2.67}, "O": {"coordination": 3.2, "bond_A": 2.144, "bader_charge_e": -1.36}}, "mean_anion_shifts_from_fluorite_A": {"tetragonal_along_a": 0.313, "polar_along_c": 0.224, "antipolar_along_c": 0.224}}, "gap_eV": {"r²SCAN+rVV10": 4.25, "HSE06": 5.36}}, "uniform_reversal": {"by the tetragonal structure": {"motion": "The threefold oxygens go back through their fluorite sites, and the same layers end polar.", "no_band_to_a_reversed_state": "In r²SCAN+rVV10 the reversed state relaxed to a structure nearer to the tetragonal phase. It ended 0.38 Å rms from the pure tetragonal phase, with 5 atoms over 0.7 Å from its sites, and 22% of the way to the antipolar phase."}, "with the layers changing roles": {"motion": "The spacer layers turn polar as the polar ones turn into spacers. Halfway is the Pbcn structure, or the tetragonal one where the antipolar shift vanishes.", "no_band_to_a_reversed_state": "In r²SCAN+rVV10 the reversed state distorted past our own limits for counting it as that phase, or changed its variant. It ended 0.32 Å rms from the pure polar phase, with 5 atoms over 0.7 Å from its sites, and 37% of the way to the tetragonal phase."}, "across the cation planes": {"motion": "The threefold oxygens go on through a plane of cations, by the Pbcm structure. That moves charge the opposite way to the other two routes.", "barrier_meV_per_formula_unit": {"r²SCAN+rVV10": 173.0, "r²SCAN": 178.1, "PBEsol": 168.8, "LDA": 172.9, "HSE06": 193.7}, "polarisation_uC_per_cm2": {"r²SCAN+rVV10": 72.8, "r²SCAN": 73.8, "PBEsol": 73.7, "LDA": 74.8}, "steepest_slope_as_a_field_there_and_back_MV_per_cm": {"r²SCAN+rVV10": [16.0, 33.4], "r²SCAN": [16.4, 32.7], "PBEsol": [16.0, 32.0], "LDA": [16.2, 31.6]}, "reversed_state's_energy_meV_per_formula_unit": {"r²SCAN+rVV10": 54.0, "r²SCAN": 50.5, "PBEsol": 47.6, "LDA": 52.6}, "r²SCAN+rVV10": {"anions'_mean_travel_against_the_cations_A": 0.814, "effective_charge_of_an_anion_over_that_travel_e": -2.01, "images": {"charge_switched_uC_per_cm2": [0.0, 5.1, 10.4, 16.4, 23.4, 31.0, 39.8, 49.2, 59.2, 69.3, 82.3, 89.8, 97.7, 105.7, 113.5, 120.8, 126.9, 130.4, 132.0, 134.3, 133.4, 136.0, 139.3, 142.9, 144.9, 145.6], "energy_meV_per_formula_unit": [0.0, 5.2, 19.7, 40.6, 63.1, 86.4, 112.3, 138.5, 157.4, 168.1, 173.0, 172.0, 168.9, 158.2, 140.1, 124.5, 115.5, 111.8, 102.1, 95.4, 101.8, 109.1, 103.4, 80.4, 61.5, 54.0], "largest_force_left_eV_per_A": 0.07}}, "top": {"r²SCAN+rVV10": {"a_b_c_A": [5.352, 5.039, 5.127], "volume_per_cation_site_A3": 34.57, "by_element": {"La": {"coordination": 7.2, "bond_A": 2.433, "bader_charge_e": 2.15}, "Hf": {"coordination": 5.9, "bond_A": 2.102, "bader_charge_e": 2.69}, "Zr": {"coordination": 6.0, "bond_A": 2.133, "bader_charge_e": 2.66}, "O": {"coordination": 3.0, "bond_A": 2.127, "bader_charge_e": -1.35}}, "mean_anion_shifts_from_fluorite_A": {"tetragonal_along_a": 0.351, "polar_along_c": 0.682, "antipolar_along_c": 0.673}}, "gap_eV": {"r²SCAN+rVV10": 3.33, "HSE06": 4.36}}}}, "lowest_free_path_found": {"search": "PET-MAD relaxed 2 paths, towards 1 reversed state. The one that was kept, by its r²SCAN+rVV10 top, began as the route across the cation planes, taken by single rows of oxygen. It has 13 high summits in PET-MAD, of which r²SCAN+rVV10 refined 1.", "barrier_meV_per_formula_unit": {"r²SCAN+rVV10": 79.4, "r²SCAN": 75.6, "PBEsol": 70.5, "HSE06": 72.7}, "PET-MAD": {"deepest_well_on_the_way_under_both_polar_states_meV_per_formula_unit": 11}, "r²SCAN+rVV10": {"barrier_eV_per_cell": 2.54, "barrier_over_the_lowest_uniform_one": 0.46, "rows_of_oxygen_at_the_top": {"under a fifth of the way": 0, "on their way": 0, "over four fifths of the way": 8}}, "top": {"r²SCAN+rVV10": {"a_b_c_A": [5.306, 5.123, 5.176], "volume_per_cation_site_A3": 35.18, "by_element": {"La": {"coordination": 6.7, "bond_A": 2.391, "bader_charge_e": 2.14}, "Hf": {"coordination": 6.3, "bond_A": 2.124, "bader_charge_e": 2.72}, "Zr": {"coordination": 6.4, "bond_A": 2.14, "bader_charge_e": 2.67}, "O": {"coordination": 3.2, "bond_A": 2.146, "bader_charge_e": -1.35}}, "mean_anion_shifts_from_fluorite_A": {"tetragonal_along_a": 0.204, "polar_along_c": 1.047, "antipolar_along_c": 1.059}}, "gap_eV": {"r²SCAN+rVV10": 3.85, "HSE06": 4.99}}}, "changes": {"from": "Hf0.5Zr0.5O2, stress-free", "the barrier to uniform reversal across the cation planes, in meV per formula unit": {"r²SCAN+rVV10": 24.8, "r²SCAN": 16.3, "PBEsol": 16.4, "LDA": 24.6, "HSE06": 12.2, "methods_agree_on_the_sign": "yes"}, "the barrier on the lowest free path found, in meV per formula unit": {"r²SCAN+rVV10": 22.6, "r²SCAN": 14.2, "PBEsol": 14.2, "methods_agree_on_the_sign": "yes among these, but there is no value in LDA"}, "the polarisation that reverses across the cation planes, in μC/cm²": {"r²SCAN+rVV10": 5.5, "r²SCAN": 5.3, "PBEsol": 6.7, "LDA": 8.1, "methods_agree_on_the_sign": "yes"}}, "r²SCAN+rVV10_structure_at_the_top_across_the_cation_planes": {"cell_A": [[10.703, 0.0, 0.0], [0.0, 10.078, 0.0], [0.0, 0.0, 10.255]], "fractional_positions": {"La": "0.9997 0.9969 0.9764; 0.2483 0.4946 0.2117; 0.5016 0.4905 0.4616; 0.4934 0.7566 0.7233", "Hf": "0.0131 0.0091 0.4800; 0.9836 0.2391 0.7100; 0.0246 0.5133 0.4702; 0.9880 0.7323 0.2242; 0.2524 0.2242 0.4593; 0.2579 0.7360 0.4776; 0.4888 0.2366 0.2119; 0.4767 0.2295 0.7323; 0.5149 0.5176 0.9877; 0.4896 0.7462 0.2205; 0.7431 0.0036 0.7250; 0.7643 0.2385 0.9807; 0.7873 0.2609 0.4637; 0.7611 0.7234 0.9549", "Zr": "0.9831 0.2470 0.2233; 0.0088 0.5222 0.9737; 0.9792 0.7323 0.7258; 0.2356 0.0114 0.2051; 0.2156 0.0034 0.7298; 0.2572 0.2415 0.9612; 0.2330 0.5131 0.7287; 0.2697 0.7487 0.9666; 0.5196 0.0193 0.9580; 0.5108 0.0034 0.4656; 0.7388 0.0189 0.2392; 0.7351 0.5142 0.2331; 0.7333 0.5050 0.6988; 0.7662 0.7398 0.4732", "O": "0.1356 0.1779 0.1068; 0.1202 0.1391 0.3473; 0.1217 0.1485 0.5985; 0.1179 0.1572 0.8415; 0.0451 0.4293 0.2476; 0.1975 0.4154 0.4866; 0.0556 0.4186 0.7149; 0.1758 0.4229 0.9699; 0.1168 0.6598 0.0914; 0.1206 0.6600 0.3528; 0.1175 0.6492 0.5981; 0.1238 0.6460 0.8437; 0.0598 0.9167 0.2149; 0.1876 0.9230 0.5051; 0.0409 0.9259 0.7259; 0.2052 0.9355 0.9775; 0.3796 0.1075 0.0966; 0.3649 0.0865 0.3453; 0.3939 0.1476 0.5786; 0.3679 0.1019 0.8506; 0.3636 0.3307 0.3310; 0.3191 0.3335 0.7678; 0.4143 0.3467 0.0388; 0.3853 0.6256 0.0886; 0.3749 0.6390 0.3410; 0.3522 0.6062 0.5966; 0.3747 0.5899 0.8517; 0.3181 0.8409 0.2040; 0.4243 0.8413 0.5028; 0.2867 0.8286 0.7595; 0.4521 0.8395 0.9693; 0.6234 0.1379 0.0912; 0.6210 0.1672 0.3584; 0.6298 0.1734 0.8387; 0.5597 0.4278 0.2236; 0.7109 0.4377 0.4564; 0.5594 0.3946 0.6755; 0.6765 0.4087 0.9948; 0.6254 0.6575 0.0968; 0.6295 0.6636 0.3436; 0.6381 0.6467 0.5937; 0.6291 0.6150 0.8498; 0.5631 0.9263 0.2754; 0.6879 0.9319 0.5177; 0.5501 0.9937 0.7151; 0.6954 0.9185 0.9522; 0.8588 0.1136 0.1106; 0.8781 0.1006 0.3542; 0.8698 0.0966 0.5964; 0.8628 0.1282 0.8405; 0.8061 0.3279 0.2569; 0.9614 0.3219 0.4742; 0.8045 0.3224 0.6731; 0.9295 0.3397 0.0109; 0.8656 0.6081 0.1006; 0.8795 0.6086 0.3500; 0.8787 0.6003 0.5929; 0.8667 0.5752 0.8386; 0.8156 0.8426 0.2421; 0.9363 0.8330 0.4950; 0.7909 0.8153 0.7374; 0.9402 0.7855 0.9397"}}, "notes_on_the_results": {"doubts": ["On the route across the cation planes, in r²SCAN+rVV10, r²SCAN, PBEsol and LDA, an atom ends on another site than its own, as when it fills a vacancy. That hop is part of the route's energies and of the charge that it moves.", "In LDA no saddle was found near the free path's top, so it has no value there."]}, "run_times": ["tighter r²SCAN+rVV10 relaxations of the phases in our DFT code, 12 runs (94 atoms): 81 to 299 s each on 8 vCPUs (AMD EPYC, Intel Xeon).", "one route's r²SCAN+rVV10 relaxations and elastic bands in our DFT code, with starts and steps from PET-MAD, 3 runs (94 atoms): 520 to 2,609 s each on 8 vCPUs (AMD EPYC).", "a search for paths with PET-MAD, and its r²SCAN+rVV10 saddles in our DFT code, 2 runs (94 atoms): 1,106 to 1,241 s each on 16 vCPUs (AMD EPYC).", "r²SCAN+rVV10 single points in our DFT code, with a search for lower electronic states and Bader charges (94 atoms): 976 s on 16 vCPUs (AMD EPYC).", "the phases, bands and saddle relaxed again in r²SCAN, in our DFT code, with steps from PET-MAD (94 atoms): 2,020 s on 8 vCPUs (AMD EPYC).", "tighter r²SCAN relaxations of the phases in our DFT code (94 atoms): 242 s on 8 vCPUs (AMD EPYC).", "r²SCAN single points in our DFT code, with a search for lower electronic states (94 atoms): 333 s on 16 vCPUs (AMD EPYC).", "the phases, bands and saddle relaxed again in PBEsol, in our DFT code, with steps from PET-MAD (94 atoms): 1,152 s on 8 vCPUs (AMD EPYC).", "tighter PBEsol relaxations of the phases in our DFT code (94 atoms): 290 s on 8 vCPUs (AMD EPYC).", "PBEsol single points in our DFT code, with a search for lower electronic states (94 atoms): 95 s on 16 vCPUs (AMD EPYC).", "the phases, bands and saddle relaxed again in LDA, in our DFT code, with steps from PET-MAD (94 atoms): 1,610 s on 8 vCPUs (AMD EPYC).", "tighter LDA relaxations of the phases in our DFT code (94 atoms): 207 s on 8 vCPUs (Intel Xeon).", "LDA single points in our DFT code, with a search for lower electronic states (94 atoms): 63 s on 16 vCPUs (AMD EPYC).", "HSE06 single points in our DFT code, with a search for lower electronic states (94 atoms): 59 s on one H200.", "r²SCAN+rVV10 single points in our DFT code, with a search for lower electronic states and Berry phases (94 atoms): 1,069 s on 16 vCPUs (Intel Xeon).", "r²SCAN single points in our DFT code, with a search for lower electronic states and Berry phases (94 atoms): 1,005 s on 16 vCPUs (AMD EPYC).", "PBEsol single points in our DFT code, with a search for lower electronic states and Berry phases (94 atoms): 254 s on 16 vCPUs (AMD EPYC).", "LDA single points in our DFT code, with a search for lower electronic states and Berry phases (94 atoms): 241 s on 16 vCPUs (AMD EPYC).", "r²SCAN+rVV10 single points in our DFT code, with a search for lower electronic states, 2 runs (94 atoms): 124 to 130 s each on 16 vCPUs (AMD EPYC)."]}